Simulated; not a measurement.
{"formula": "Ta2FePtSn2", "space_group": "I-42d", "property": "spin–orbit splittings at the band edges", "method": {"name": "r²SCAN with spin–orbit coupling", "program": "dft", "known_error": "In our tests on 11 semiconductors with no atom heavier than tellurium, r²SCAN's split-off energies were typically 5% under the measured ones (in Carrier and Wei, arXiv:cond-mat/0403409), while its gaps are usually too narrow, and its spin splittings have had only one test against measurement (Sakano et al., arXiv:1205.3005)."}, "notes": ["The bands, and so the gap, were made self-consistent with spin–orbit coupling, with no atom moved.", "Coordinates of k are in the reciprocal axes of the conventional cell.", "The remaining notes are on the crystal's structure and ground state.", "r²SCAN puts the magnetic metals Cr, Fe and Co too low in energy beside many of their compounds, so one that has been made can seem unstable, most of all where that element is among its competing phases.", "In an intermetallic compound, boride, carbide or silicide of a transition metal, the gap in r²SCAN can be too wide as well as too narrow."], "caution": "The crystal's structure or ground state is in some doubt; see the notes after the results.", "structure": {"cell": {"a": 6.107, "c": 12.094}, "sites": [["Ta", "8d", 0.2348, 0.25, 0.125], ["Fe", "4a", 0, 0, 0], ["Pt", "4b", 0, 0, 0.5], ["Sn", "8d", 0.7638, 0.25, 0.125]], "relaxed_in": "r²SCAN", "starting_structure": "a calculated one from the Open Quantum Materials Database"}, "values": {"r²SCAN_gap_without_the_coupling_eV": 1.0, "r²SCAN_gap_with_the_coupling_eV": 0.94, "valence_top_at": "near k = (0.5, 0.5, 0.17)", "conduction_bottom_at": "zone-boundary point k = (0, 0, 1)", "valence_spin_splitting_meV": 28, "valence_spin_splitting_coefficient_α_eV_Å": 0.17, "conduction_spin_splitting_meV": 0}, "ground_state": {"method": "r²SCAN", "program": "dft", "energy_above_hull_meV_per_atom": 9, "magnetic_order": "none"}, "notes_on_the_results": {"notes": ["Without the coupling, neither edge is a threefold level that lies clear of the other bands, so no split-off energy is given.", "Spins at the valence edge: the band's two branches lie 28 meV apart. The edge lies 0.087 Å⁻¹ from the zone-boundary point k = (0.5, 0.5, 0), where time reversal makes them meet, and 5.5 meV higher than the band there. Near that point they part by 2αk, with a linear coefficient α of 0.17 eV Å along [0 0 1], 0.05 along [1 1 0], and next to nothing at right angles to both. The spins keep mostly to one axis, along [1 −1 0]. Their component along it makes up 100% of their squared length, with each direction of k weighted by its splitting squared. The points that are equivalent to it, or nearly, have other axes, and over them all the share is 50%. Rashba's pattern makes up 50% of the spins' squared length, with the same weights.", "Spins at the conduction edge: the band's two branches lie within 1 meV of each other. At the zone-boundary point k = (0, 0, 1) the level is fourfold, or nearly, so no one linear coefficient describes it.", "The remaining notes are on the crystal's structure and ground state.", "The crystal lies 9 meV per atom above another structure of this formula, one from our own calculations in space group R3m."]}, "run_times": {"this_property": ["r²SCAN+SOC single point with band energies (12 atoms, 75 k-points, with a search for the band edges over many further k-points): 46 s on 16 vCPUs (AMD EPYC)."]}}